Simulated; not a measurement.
{"fragment": "PH3", "formula": "PH3", "face": "Rh(211)", "about": "Part of a network of reactions for the thermal atomic layer deposition of Rh on itself. The slab was cut from the crystal at rev-vdW-DF2's lattice (a = 3.811 Å), and is 8.4 Å thick, with its lowest 50% of atoms held. It has (111) terraces three atoms wide, between (100) steps. In rev-vdW-DF2's tests of this slab with Cl, CO and an adatom, a finer k-mesh than the energies' moved an energy of adsorption by up to 0.02 eV (1.3%), a wider cell (where the site was the same) by 0.006 eV (0.4%), and more held layers by 0.03 eV (1.7%), where the percentages are of those energies' mean size. The clean slab has no moment in rev-vdW-DF2, but r²SCAN+rVV10 has a magnetic state that is 2 meV an atom lower, which isn't used.", "method": "Plane-wave PAW DFT. rev-vdW-DF2 made the structures and vibrations, from starts that learned potentials proposed, and r²SCAN+rVV10, optB88-vdW and RPBE are single points on those structures. optB88-vdW is close kin to rev-vdW-DF2, so their agreement shows little, and RPBE has no dispersion, so it binds large fragments too weakly. A star marks what is adsorbed. Each fragment is alone in its cell on a clean face, where a film that grows is crowded and rough. Energies are electronic, with no zero-point energy unless they say so. The slab is Rh72, with its lowest 36 atoms held, in a cell of 1.07 nm² by 25 Å, with a dipole correction. Its k-mesh is 2×2 shifted for structures and 3×3 for energies, which are extrapolated from a Gaussian smearing of 0.2 eV. Each energy had a search for lower electronic states. rev-vdW-DF2's also tested for a magnet, and the other methods have spin only where it found one. Free molecules and solids were relaxed in rev-vdW-DF2 too, in cells and meshes of their own, and each method has one cutoff for them and the slab. Atoms count as bonded within 1.22 times the sum of their covalent radii plus 0.1 Å, and hollows of different stacking aren't told apart. Wavenumbers are with the slab held still, so by the reduced mass the stretch of a bond to one of its atoms is too low, by up to about half where that atom is much the lighter.", "search": "The learned potential PET-MAD relaxed 32 starts, which were made by docking it at random sites. It then tried 16 changes to the lowest. Another learned potential relaxed 96 more starts. DFT relaxed 5 of the proposed structures.", "known_errors": ["Against 9 binding energies of H, O and small molecules on Ru, Rh and Ir, derived from measurements, the mean absolute error was 0.33 eV (29% of the mean size) in rev-vdW-DF2, 0.49 (43%) in r²SCAN+rVV10, 0.33 (29%) in optB88-vdW and 0.29 (25%) in RPBE. In rev-vdW-DF2, all of them were too strong. RPBE's error is mostly that of NH₃ and two alkanes, which it binds too weakly or not at all. In rev-vdW-DF2, 7 differences between them of over 0.2 eV (0.61 on average) were 25% off, and 100% had the right sign. So rev-vdW-DF2 missed our pass mark (0.2 eV and 25%, with differences under 50% off and 85% right in sign). Trends between faces are barely tested. No measured case had a halogen, a precursor or a large ligand, or was on Mo or a compound.", "A random 75 early fragments were searched again, about three times as hard and from another seed. In rev-vdW-DF2 that found a state over 0.1 eV lower (3% of a mean formation energy) in 6 of them, by at most 0.8 eV. The larger ones among them had had about 50 to 65 starts on PET-MAD, where later ones have 112."], "first_starts_that_became_something_else_on_PET-MAD": {"3 H* + P*": 15, "PH2* + H*": 5, "PH* + 2 H*": 4}, "adsorption_energy_eV": {"reaction": "PH3(g) → PH3*", "rev-vdW-DF2": -1.72, "r²SCAN+rVV10": -1.95, "optB88-vdW": -1.71, "RPBE": -1.17, "range": "0.78 eV, 48% of their mean size (0.24 eV without RPBE)", "signs": "agree"}, "desorption": {"about": "Whole, by detailed balance with an ideal gas, assuming that every collision sticks with no barrier, on 15 sites a nm². It may react sooner. The adsorbate's atoms vibrate harmonically on a rigid slab, with imaginary modes and those under 50 cm⁻¹ raised to that, which understates the entropy of what is loosely bound.", "°C": [200, 300, 400], "rev-vdW-DF2_zero_point_change_on_adsorbing_eV": 0.09, "free_energy_of_adsorption_at_10_Pa_eV": {"rev-vdW-DF2": [-0.57, -0.35, -0.14], "r²SCAN+rVV10": [-0.8, -0.58, -0.36], "optB88-vdW": [-0.57, -0.35, -0.13], "RPBE": [-0.02, 0.2, 0.42]}, "log10_rate_constant_per_s": {"rev-vdW-DF2": [-2.0, 1.0, 3.0], "r²SCAN+rVV10": [-4.4, -1.0, 1.4], "optB88-vdW": [-1.9, 1.1, 3.1], "RPBE": [3.9, 5.9, 7.2], "range": [8.3, 6.9, 5.8], "range_without_RPBE": [2.5, 2.1, 1.7]}}, "in_rev-vdW-DF2": {"bonded": "P to 1 Rh", "bonds_to_the_slab_Å": {"P1–Rh(s)": [2.23]}, "own_bonds_Å": {"P1–H2": 1.42, "P1–H3": 1.42, "P1–H4": 1.43}, "bader_charge_e": 0.24, "bader_charges_e": {"P1": 1.59, "H2": -0.45, "H3": -0.45, "H4": -0.45}, "work_function_eV": {"clean": 5.15, "with_it": 4.65}, "d_band_centre_of_the_bonded_atoms_when_clean_eV": -1.59, "largest_move_of_a_slab_atom_Å": 0.07, "wavenumbers_cm-1": "33 39 109 296 462 486 965 1063 1068 2317 2334 2336", "poses_and_their_eV_above_it_on_the_structures_mesh": [["P to 1 Rh", 0.0], ["P to 1 Rh", 0.05]], "structure_Å": "P1 0.00 0.00 1.94; H2 -0.27 1.37 2.20; H3 1.40 0.01 2.19; H4 -0.44 -0.54 3.18; Rh(s) -0.77 -0.93 0.06"}, "run_times": ["a search for a fragment's poses with the learned potential PET-MAD (76 atoms): 172 s on 16 vCPUs (AMD EPYC).", "relaxations with a learned potential, and not DFT (76 atoms): 13 s on one shared H100.", "rev-vdW-DF2 relaxation of a slab, 6 runs (72 to 76 atoms): 34 to 780 s each on 16 vCPUs (AMD EPYC, Intel Xeon).", "rev-vdW-DF2 single point on a slab, with a search for lower electronic states, 3 runs (72 to 76 atoms): 25 to 370 s each on 16 vCPUs (AMD EPYC).", "r²SCAN+rVV10 single point on a slab, with a search for lower electronic states, 2 runs (72 to 76 atoms): 122 to 138 s each on 16 vCPUs (AMD EPYC).", "optB88-vdW single point on a slab, with a search for lower electronic states, 2 runs (72 to 76 atoms): 38 to 51 s each on 16 vCPUs (AMD EPYC).", "RPBE single point on a slab, with a search for lower electronic states, 2 runs (72 to 76 atoms): 29 to 42 s each on 16 vCPUs (AMD EPYC).", "rev-vdW-DF2 force constants of an adsorbate by finite differences in the DFT code (76 atoms): 349 s on 16 vCPUs (AMD EPYC)."]}